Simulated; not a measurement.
{"formula": "Li2Fe3(P2O7)2", "space_group": "P2_1/c", "property": "effective masses", "method": {"name": "r²SCAN+U without spin–orbit coupling or phonons, as the bare bands' conductivity masses, averaged over each edge's carriers at 300 K", "program": "The DFT code and BoltzTraP2 26.3.1"}, "notes": ["A carrier's mass is the harmonic mean over directions.", "The distance to the next band is the least at one k-point, among the states within 0.1 eV of the edge.", "The moments are held in their order, which a real crystal may have lost at 300 K. Another order, even of nearly the same energy, can halve or double a heavy mass.", "Values are capped at 50 mₑ. A heavier mass is only rough, and the interpolation's noise can make it far too light.", "These masses can depend strongly on the U, and with the same U two codes differed by a quarter in one of our tests. Real carriers in such a crystal may hop as small polarons, which are left out.", "Coordinates of k are in the reciprocal axes of the conventional cell.", "The remaining notes are on the crystal's structure and ground state.", "In our tests on oxides, the gap in r²SCAN with a U missed measured ones by 0.5 eV on average, and was about as often too wide as too narrow.", "r²SCAN+U can choose the wrong magnetic order, or give one to a crystal that really has none."], "caution": "Some of these results are doubtful; see the notes after them.", "structure": {"cell": {"a": 7.319, "b": 7.884, "c": 9.459, "beta": 109.38}, "sites": [["Li", "4e", 0.2984, 0.089, 0.8721], ["Fe", "2a", 0, 0, 0], ["Fe", "4e", 0.1959, 0.1206, 0.5227], ["P", "4e", 0.115, 0.7081, 0.8035], ["P", "4e", 0.4048, 0.0424, 0.2763], ["O", "4e", 0.0177, 0.211, 0.8607], ["O", "4e", 0.0386, 0.5823, 0.8925], ["O", "4e", 0.1499, 0.6204, 0.3783], ["O", "4e", 0.2896, 0.104, 0.1179], ["O", "4e", 0.3175, 0.6404, 0.7997], ["O", "4e", 0.3842, 0.1621, 0.3952], ["O", "4e", 0.3875, 0.494, 0.2067]], "relaxed_in": "r²SCAN+U (U = 2.5 eV on Fe)", "starting_structure": "a calculated one from the Materials Project"}, "values": {"electron_mass_mₑ": "over 50", "electron_masses_by_direction_mₑ": {"at 2° from a": "over 50", "along b": "over 50", "at 2° from the normal to the ab plane": "over 50"}, "electron_density_of_states_mass_mₑ": 18, "effective_density_of_conduction_states_at_300_K_per_cm3": 1.9e+21, "conduction_bottom_at": "zone-boundary point k = (0, 0.5, 0)", "distance_to_the_next_conduction_band_of_its_spin_eV": 0.21, "hole_mass_mₑ": 41, "hole_masses_by_direction_mₑ": {"along b": 14, "along a": "over 50", "normal to the ab plane": "over 50"}, "hole_density_of_states_mass_mₑ": 19, "effective_density_of_valence_states_at_300_K_per_cm3": 2.1e+21, "valence_top_at": "zone-boundary point k = (0, 0.5, 0.5)", "distance_to_the_next_valence_band_of_its_spin_eV": 0.04}, "ground_state": {"method": "r²SCAN+U", "program": "dft", "energy_above_hull_meV_per_atom": 0, "magnetic_order": "antiferromagnetic"}, "notes_on_the_results": {"notes": ["Electrons, whose edge lies at the zone-boundary point k = (0, 0.5, 0): 61 mₑ at 2° from a, 170 along b and 220 at 2° from the normal to the ab plane, with a harmonic mean of 110. Their density-of-states mass, with all bands and valleys, is 17.6 mₑ. At the edge's own wavevector, the next band of its spin lies 0.27 eV higher. Among the states within 0.1 eV of the edge, that vertical distance falls to about 0.21 eV.", "The valence band comes within 0.02 eV of its top at the zone-boundary point k = (0, 0.5, 0) too.", "Holes, whose edge lies at the zone-boundary point k = (0, 0.5, 0.5): 13.9 mₑ along b, 800 along a and 7900 normal to the ab plane, with a harmonic mean of 40.9. Their band comes within 0.02 eV of that edge at the zone-boundary point k = (0, 0.5, 0), where the gap counts as direct. Their density-of-states mass, with all bands and valleys, is 18.9 mₑ. At the edge's own wavevector, the next band of its spin lies 0.18 eV lower. Among the states within 0.1 eV of the edge, that vertical distance falls to about 0.04 eV.", "The remaining notes are on the crystal's structure and ground state.", "Learned potentials relaxed some other structures of this formula and put them higher, and DFT didn't calculate them, so one may still be lower."], "on_the_method": {"known_error": "We have no test on magnets or on bands as narrow as its electrons' and holes', whose masses depend strongly on the functional and the U, and whose real carriers often hop as small polarons."}}, "run_times": {"this_property": ["r²SCAN+U single point with band energies, 5 runs (46 atoms, 80 k-points, spin-polarised): from 68 s (bands at 1 k-point) to 3.5 min (bands at 320 k-points) on 16 vCPUs (AMD EPYC), summing to 12 min.", "BoltzTraP2, band interpolation and Boltzmann transport (46 atoms, 20 bands, 139 irreducible k-points): 5 s on 4 vCPUs (AMD EPYC).", "Together these used 3.1 vCPU-hours."]}}